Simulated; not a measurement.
{"formula": "Cs3Ti2Br9", "space_group": "Cmc2_1", "property": "Bader charges", "method": {"name": "r²SCAN+U+rVV10 (U = 1.4 eV on Ti), with Bader's analysis of the density", "program": "our DFT code", "known_error": "In our tests on over 100 crystals, our DFT code's and VASP's mean charges of an element differed by 0.01 e in the median, and by about 0.3 e at most, in perchlorates, where our DFT code's match a calculation with all the electrons."}, "notes": ["Sites are numbered by element in the order of the structure's list, and are given only where an element's atoms differ by 0.05 e or more.", "A Bader charge is not an oxidation state: in a salt it's usually smaller, and in an alloy it also counts how the atoms share the space.", "Our own script averages the atoms' charges, and gives any maximum of the density on a bond between two like atoms of a non-metal or metalloid to those atoms.", "The remaining notes are on the crystal's structure and ground state.", "In our tests on five chlorides and bromides, the gap in r²SCAN with a U was up to 1.5 eV too narrow.", "r²SCAN+U+rVV10 can choose the wrong magnetic order, or give one to a crystal that really has none.", "A U can give moments to a compound with one d electron that really has none, as it does the metal SrVO₃, and VO₂, whose ions really pair.", "With a U, an order of the d orbitals can distort a crystal far more than it really does."], "caution": "The crystal's structure or ground state is in some doubt; see the notes after the results.", "structure": {"cell": {"a": 7.521, "b": 13.164, "c": 18.818}, "sites": [["Cs", "4a", 0, 0.0057, 0], ["Cs", "4a", 0, 0.3275, 0.3277], ["Cs", "4a", 0, 0.3349, 0.6737], ["Ti", "4a", 0, 0.3378, 0.0942], ["Ti", "4a", 0, 0.3404, 0.9084], ["Br", "4a", 0, 0.1726, 0.1634], ["Br", "4a", 0, 0.1762, 0.8384], ["Br", "4a", 0, 0.4966, 0.0029], ["Br", "8b", 0.2359, 0.2592, 0.0003], ["Br", "8b", 0.2435, 0.4216, 0.8378], ["Br", "8b", 0.2497, 0.4141, 0.1628]], "relaxed_in": "r²SCAN+U+rVV10 (U = 1.4 eV on Ti)", "starting_structure": "a calculated one from the Materials Cloud three-dimensional crystals database, as copied in the data set Massive Atomic Diversity"}, "values": {"mean_charges_e": {"Cs": 0.86, "Ti": 1.79, "Br": -0.68}, "charges_of_unlike_sites_e": {"Br1": -0.69, "Br2": -0.68, "Br3": -0.71, "Br4": -0.71, "Br5": -0.67, "Br6": -0.66}, "mean_basin_volumes_Å3": {"Cs": 37.4, "Ti": 10.3, "Br": 36.9}}, "ground_state": {"method": "r²SCAN+U+rVV10", "program": "our DFT code", "energy_above_hull_meV_per_atom": 0, "magnetic_order": "ferromagnetic", "kind_of_order_is_decided_in_this_method": false}, "notes_on_the_results": {"notes": ["The remaining notes are on the crystal's structure and ground state.", "The crystal's relaxation began in space group P6_3/mmc with 28 atoms in the primitive cell, and didn't keep that symmetry.", "The magnetic order is undecided, since the lowest states are too close to rank with confidence.", "The gap depends on the order: in r²SCAN+U+rVV10 and on the same k-points, another state, with opposed spins and no net moment, has a gap that is 0.06 eV wider."]}, "run_times": {"this_property": ["Our DFT code, r²SCAN+U+rVV10 single point with Bader charges (28 atoms, 50 k-points, spin-polarised): 5.9 min on 16 vCPUs (Intel Xeon)."]}}